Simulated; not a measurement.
{"formula": "Rb2CeY2S6", "space_group": "C2/m", "property": "orbital make-up of the electronic states", "method": {"name": "r²SCAN+rVV10, with Löwdin's projections of the states", "program": "our DFT code", "known_error": "In our tests on 61 crystals, our DFT code and VASP agreed within 0.05 eV on a centre and 1 point on a share nine times in ten, but another choice of orbitals often changes a share by 10 to 60% of itself, and typically moves a centre by 0.1 eV, or by 0.3 for an early metal's d and 0.7 for a metal's p."}, "notes": ["Our DFT code projects the states on free atoms' orbitals, made orthogonal by Löwdin's method, and our own script averages over energy, so counts and shares are approximate.", "A shell's centre is the mean energy of the middle 80% of its filled states, over all its element's atoms, and its marks are the means around their 10% and 90% points. Its count includes its share of the bonds, so a formally empty shell has one too.", "Energies are from the valence-band top, and states are counted down to −12 eV, or −17 for Rb 4p, Ce 5d, Y 4d and S 3p. A shell may have gaps between its marks, so its centre is a mean and needn't be a level. Weight in a distant band can pull a mark far out, and the centre too.", "The shares of the highest filled and the lowest empty state are means over any states that are degenerate with them. Those within 0.3 eV can differ, since a flatter band nearby can outweigh that state.", "The rest of the states lies in shells that aren't named, such as most elements' outer s, or in no orbital, as between the atoms. Most metals' empty p shells aren't projected on, so their neighbours' counts and shares take in part of that weight.", "The d shells of Ce and Y are wide enough to take in part of the neighbours' states, so their weight in the filled states can be too high.", "These states are calculated without spin–orbit coupling, which would split Ce 4f and Rb 4p.", "The remaining notes are on the crystal's structure and ground state.", "r²SCAN leaves the 4f electron of trivalent Ce at the Fermi level, which can make an insulator a metal. A partly filled 4f shell has several states in r²SCAN, and a calculation can end in one that is up to 0.1 eV per atom above the lowest.", "The gap in r²SCAN+rVV10 is typically 20 to 30% too narrow, by our tests."], "caution": "The crystal's structure or ground state is in some doubt; see the notes after the results.", "values": {"filled_shells": {"Rb 4p": {"electrons_per_atom": 6.0, "centre_eV": -9.76, "lower_mark_eV": -10.3, "upper_mark_eV": -9.6}, "Ce 5d": {"electrons_per_atom": 2.1, "centre_eV": null, "lower_mark_eV": null, "upper_mark_eV": -1.0}, "Ce 4f": {"electrons_per_atom": 1.0, "centre_eV": -0.47, "lower_mark_eV": -1.4, "upper_mark_eV": -0.1}, "Y 4d": {"electrons_per_atom": 1.7, "centre_eV": null, "lower_mark_eV": null, "upper_mark_eV": -0.8}, "S 3p": {"electrons_per_atom": 4.8, "centre_eV": -1.17, "lower_mark_eV": -2.2, "upper_mark_eV": -0.3}}, "shares_within_0.3_eV_of_the_valence_band_top_percent": {"S 3p": 86, "Ce 4f": 9, "Y 4d": 1, "Ce 5d": 1, "the rest": 3}, "shares_within_0.3_eV_of_the_conduction_band_bottom_percent": {"Ce 4f": 96, "S 3p": 2, "Y 4d": 1, "the rest": 1}, "shares_of_the_highest_filled_state_percent": {"S 3p": 80, "Ce 4f": 18, "the rest": 1}, "shares_of_the_lowest_empty_state_percent": {"Ce 4f": 99, "Y 4d": 1}}, "structure": {"cell": {"a": 6.962, "b": 12.065, "c": 8.08, "beta": 106.86}, "sites": [["Rb", "4g", 0, 0.1679, 0], ["Ce", "2c", 0, 0, 0.5], ["Y", "4h", 0, 0.3338, 0.5], ["S", "4i", 0.2665, 0, 0.3107], ["S", "8j", 0.2286, 0.1664, 0.6891]], "relaxed_in": "r²SCAN+rVV10", "starting_structure": "a calculated one from the Alexandria database"}, "ground_state": {"method": "r²SCAN+rVV10", "program": "our DFT code", "energy_above_hull_meV_per_atom": 29, "magnetic_order": "none"}, "notes_on_the_results": {"notes": ["Part of Ce 5d lies far down, among the s bands, which pull its lower mark down to −11.1 eV, and can pull its centre too, which comes out at −2.89 eV, so neither is given as a value.", "Part of Y 4d lies far down, among the s bands, which pull its lower mark down to −10.8 eV, and can pull its centre too, which comes out at −2.51 eV, so neither is given as a value.", "The highest energy at which Rb 4p holds most of the states is −9.43 eV, and the next band begins 6.60 eV above that.", "The remaining notes are on the crystal's structure and ground state.", "Its Ce comes out tetravalent, with no moment, which is doubtful in a compound without N, O, F or Cl: in our tests Ce was trivalent in all 30 such compounds that had a gap and a measured structure, though most of their formulas ask for that. So the real crystal, if it exists, may have moments on Ce, and then a narrower gap or none, whatever the method's usual error."]}, "run_times": {"this_property": ["Our DFT code, r²SCAN+rVV10 single point with density of states (11 atoms, 100 k-points, 700-point k-mesh for the density of states): 59 s on 16 vCPUs (Intel Xeon)."]}}